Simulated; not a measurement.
{"formula": "TlHoS2", "space_group": "R-3m", "property": "Seebeck coefficient against doping and temperature", "of": {"carriers": "holes"}, "method": {"name": "Boltzmann equation at a constant relaxation time, on HSE06's bands without spin–orbit coupling, as our own script fitted them to its levels and r²SCAN's", "program": "Our DFT code and BoltzTraP2 26.3.1", "known_error": "In our only tests with gaps over 1 eV in r²SCAN, on three oxides and TiCoSb, whose gaps reach 2.2 eV, it fell short of all 14 measured coefficients, typically by a third. Those tests were with spin–orbit coupling."}, "notes": ["BoltzTraP2 interpolated the bands from 223 k-points that symmetry leaves distinct, and misses further points near the edges by about 1 meV.", "Each mass is that of one parabolic band with as many holes and the same conductivity or Seebeck coefficient.", "The values without an axis are for grains of all orientations side by side.", "While one sign of carrier conducts, the coefficient depends on how the relaxation time changes with energy, and not on its length. The second set of values has scattering in proportion to the density of states, which in doped crystals missed measurements by more, nearly always falling short, and sometimes had the wrong sign.", "The highest power factor is sought among the dopings of 10¹⁷ to 10²¹ per cm³ that give the coefficient the carriers' own sign, and leave the Fermi level within 0.5 eV of the gap.", "Doping only moves the Fermi level in the static crystal's bands, which is crude at 10²¹ per cm³. Phonon drag and polarons are left out, and whether the crystal can be so doped or so heated isn't calculated.", "The remaining notes are on the crystal's structure and ground state.", "Ho is calculated as trivalent, with its 4f electrons held in the core, so their moment and levels are left out. Its PAW file is pslibrary's, regenerated with an added f projector that was set by agreement with VASP.", "The gap in r²SCAN+rVV10 is typically 20 to 30% too narrow, by our tests.", "With spin–orbit coupling a gap in r²SCAN+rVV10 is usually too narrow, so it needn't be nearer the real one than the gap without.", "The ground state's values with spin–orbit coupling are our DFT code's without it, plus the changes that VASP finds in r²SCAN, since our DFT code can't add it with our PAW files that hold 4f electrons in the core."], "caution": "Some of these results are doubtful; see the notes after them.", "values": {"net_doping_per_cm3": [1e+18, 1e+19, 1e+20, 1e+21], "seebeck_coefficient_microvolt_per_K": {"300 K": [367, 181, 54, null], "600 K": [459, 265, 103, null], "900 K": [516, 320, 144, null]}, "seebeck_coefficient_with_scattering_by_density_of_states_microvolt_per_K": {"300 K": [317, 137, 28, null], "600 K": [405, 213, 61, null], "900 K": [457, 262, 91, null]}, "seebeck_coefficient_by_axis_microvolt_per_K": {"a": {"300 K": [369, 183, 57, null], "600 K": [464, 270, 109, null], "900 K": [523, 327, 152, null]}, "c": {"300 K": [366, 179, 52, null], "600 K": [456, 262, 99, null], "900 K": [510, 315, 138, null]}}, "conductivity_over_relaxation_time_1e18_per_ohm_m_s": {"300 K": [0.085, 0.83, 7.3, null], "600 K": [0.079, 0.78, 7.1, null], "900 K": [0.074, 0.73, 6.8, null]}, "conductivity_over_relaxation_time_by_axis_1e18_per_ohm_m_s": {"a": {"300 K": [0.049, 0.48, 4.5, null], "600 K": [0.047, 0.47, 4.4, null], "900 K": [0.045, 0.45, 4.3, null]}, "c": {"300 K": [0.16, 1.5, 13, null], "600 K": [0.14, 1.4, 12, null], "900 K": [0.13, 1.3, 12, null]}}, "fermi_level_below_the_valence_band_top_eV": {"300 K": [-0.05, 0.03, 0.19, null], "600 K": [-0.15, -0.02, 0.18, null], "900 K": [-0.27, -0.09, 0.15, null]}, "conductivity_mass_in_electron_masses": {"300 K": [0.33, 0.34, 0.39, null], "600 K": [0.36, 0.36, 0.4, null], "900 K": [0.38, 0.38, 0.42, null]}, "seebeck_mass_in_electron_masses": {"300 K": [0.37, 0.38, 0.39, null], "600 K": [0.38, 0.38, 0.4, null], "900 K": [0.4, 0.4, 0.41, null]}, "highest_power_factor_over_relaxation_time_1e10_W_per_m_K2_s": {"300 K": 2.9, "600 K": 7.8, "900 K": 14}, "doping_at_that_power_factor_per_cm3": {"300 K": 2e+19, "600 K": 6e+19, "900 K": 1e+20}, "seebeck_coefficient_at_that_power_factor_microvolt_per_K": {"300 K": 135, "600 K": 134, "900 K": 132}, "gap_of_these_bands_eV": 1.99}, "structure": {"cell": {"a": 3.963, "c": 22.383}, "sites": [["Tl", "3a", 0, 0, 0], ["Ho", "3b", 0, 0, 0.5], ["S", "6c", 0, 0, 0.233]], "relaxed_in": "r²SCAN+rVV10", "starting_structure": "a calculated one from the Materials Project"}, "ground_state": {"method": "r²SCAN+rVV10", "program": "our DFT code", "energy_above_hull_meV_per_atom": 0, "magnetic_order_without_4f_moments": "none"}, "notes_on_the_results": {"notes": ["The bands are r²SCAN's, corrected by a fit to HSE06's own levels at 58 k-points. Near the edges the fit misses a point that is left out of it by about 2 meV, on average.", "The bands have a gap of 1.99 eV, against a gap of 1.70 eV in r²SCAN. The 4f electrons of Ho are held in the core. That leaves out their moments, which would scatter the carriers, and their levels, which may lie in the gap and trap them.", "Within 0.3 eV of their top, the valence bands have maxima at the zone-boundary point k = (0, 0, 1.5) (one valley). Here k is in the reciprocal axes of the conventional cell. Valleys with a barrier of under 15 meV between them count as one.", "These bands leave out spin–orbit coupling, which our DFT code can't give with the PAW files that we made to hold 4f in the core. It would change the coefficient wherever it splits or moves a band's edge. In VASP's r²SCAN, the bands have a gap of 1.59 eV with it, and a gap of 1.71 eV without.", "A null Seebeck coefficient at one doping is where the Fermi level would lie over 0.5 eV beyond the gap, which wasn't calculated.", "The remaining notes are on the crystal's structure and ground state.", "The ground state's band edges weren't searched for again with spin–orbit coupling, so its gap with that may be too wide."]}, "run_times": {"this_property": ["Our DFT code, r²SCAN single point, 2 runs (4 atoms): 6 s (100 k-points) and 7 s (400 k-points) on 4 vCPUs (AMD EPYC).", "Our DFT code, r²SCAN single point with band energies, 10 runs (4 atoms, 100 k-points): from 5 s (bands at 54 k-points) to 9 s (bands at 128 k-points) on 4 vCPUs (AMD EPYC), summing to 64 s.", "Gaussian-process model of a hybrid's correction to the bands, 3 runs: 1 s each on 4 vCPUs (Intel Xeon), summing to 3 s.", "Our DFT code, HSE06 single point with band energies, 2 runs (4 atoms, 50 k-points, light settings): 44 s (bands at 20 k-points) and 67 s (bands at 28 k-points) on 16 vCPUs (AMD EPYC).", "BoltzTraP2, band interpolation and Boltzmann transport (4 atoms, 3 bands, 223 irreducible k-points): 12 s on 4 vCPUs (Intel Xeon).", "BoltzTraP2, band interpolation and search for valleys (4 atoms, 3 bands, 223 irreducible k-points): 11 s on 4 vCPUs (Intel Xeon).", "Together these used 36 vCPU-minutes."]}}